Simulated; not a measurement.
{"series": "on several surfaces: first InMe₃ binds at X–H and loses Me as CH₄; and in this step the grafted group loses Me as CH₄ to another X–H", "what_changes": "the surface", "about": "These values are gathered from the members' own records, and the series may have further members that aren't given here. A pair of members is compared in the methods that have both. The methods disagree on it if two put it in opposite orders, each by more than any stated margin, and it's otherwise too close to tell if one is within that margin. Signs are counted likewise. A percentage is null where the mean size is within the margin. Agreement between methods doesn't show that they're right.", "quantities": [{"quantity": "the barrier from the lowest earlier minimum on the surface to the saddle, in eV", "methods_and_checks": [{"for": ["Si(100)-(2×1), with one OH and one H on each dimer, and every OH on the same side of the row", "α-cristobalite SiO₂(101) with 4.9 single silanols per nm²", "β-Si₃N₄(0001) with 6.0 NH₂ and 6.0 NH per nm²"], "about": "Plane-wave PAW DFT on slabs in VASP 6.6.1, with no zero-point terms. A learned potential proposed the structures, r²SCAN+rVV10 converged them, and any other method is a single point on those. This sort of step missed our check against measurements. Against 4 measured apparent activation energies, of silanes with silica's OH and of water with Al–CH₃, with zero-point terms added, r²SCAN+rVV10 was off by 0.27 eV on average (31% of their mean size), and too low in 2. On the same structures the error was 0.26 eV (30%) in HSE06-D3(BJ), 0.28 eV (33%) in rev-vdW-DF2, 0.48 eV (56%) in RPBE. Of 5 differences over 0.3 eV between those cases, r²SCAN+rVV10 had the right sign in 3, and was off by 0.45 eV (55%) on average. One reference was measured in supercritical CO₂, and one is our slope through two measured rates. No barrier of a metal precursor, or on a nitride, was checked. As a rough test of energies, one molecule's ligand exchanges in r²SCAN+rVV10 released this share of a whole cycle's measured heat, which includes the film's condensation: 72% for Al₂O₃. These checks, and any counts of repeated searches, are from calculations in our DFT code, another code. On our DFT code's structures for 81 cases, VASP's barriers and energies differed from that code's by a mean 0.016 eV in r²SCAN+rVV10 (1.4% of their mean size), by 0.009 eV or less in HSE06-D3(BJ) and RPBE (under 1%), and by 0.031 eV in rev-vdW-DF2 (3%). In the 38 quickest of 64 cases that were repeated whole, r²SCAN+rVV10's values differed by a median 0.013 eV (1%). But three of those searches ended with another path or site, and had values up to fourfold, or 1.5 eV, apart. RPBE has no dispersion term, so can put a state that dispersion binds, as it does a large adsorbed molecule, far too high. The methods' agreement is therefore also counted without it. A value “on a cluster” is a hybrid's on the slab, corrected to the named method on a cluster that is cut from it, and so isn't independent of that hybrid's."}, {"for": ["hydroxylated monoclinic HfO₂(-111), with 2.3 terminal OH and 2.3 bridging OH per nm²", "hydroxylated monoclinic HfO₂(001), with 7.6 bridging OH per nm²"], "about": "Plane-wave PAW DFT on slabs in VASP 6.6.1, with no zero-point terms. A learned potential proposed the structures, r²SCAN+rVV10 converged them, and any other method is a single point on those. This sort of step missed our check against measurements. Against 4 measured apparent activation energies, of silanes with silica's OH and of water with Al–CH₃, with zero-point terms added, r²SCAN+rVV10 was off by 0.27 eV on average (31% of their mean size), and too low in 2. On the same structures the error was 0.26 eV (30%) in HSE06-D3(BJ), 0.28 eV (33%) in rev-vdW-DF2, 0.48 eV (56%) in RPBE. Of 5 differences over 0.3 eV between those cases, r²SCAN+rVV10 had the right sign in 3, and was off by 0.45 eV (55%) on average. One reference was measured in supercritical CO₂, and one is our slope through two measured rates. No barrier of a metal precursor, or on a nitride, was checked. As a rough test of energies, one molecule's ligand exchanges in r²SCAN+rVV10 released this share of a whole cycle's measured heat, which includes the film's condensation: 72% for Al₂O₃. These checks, and any counts of repeated searches, are from calculations in our DFT code, another code. On our DFT code's structures for 81 cases, VASP's barriers and energies differed from that code's by a mean 0.016 eV in r²SCAN+rVV10 (1.4% of their mean size), by 0.009 eV or less in HSE06-D3(BJ) and RPBE (under 1%), and by 0.031 eV in rev-vdW-DF2 (3%). In the 38 quickest of 64 cases that were repeated whole, r²SCAN+rVV10's values differed by a median 0.013 eV (1%). But three of those searches ended with another path or site, and had values up to fourfold, or 1.5 eV, apart. RPBE has no dispersion term, so can put a state that dispersion binds, as it does a large adsorbed molecule, far too high. The methods' agreement is therefore also counted without it."}], "members": [{"member": "Si(100)-(2×1), with one OH and one H on each dimer, and every OH on the same side of the row", "r²SCAN+rVV10": 1.09, "CCSD(T) on a cluster": 1.3, "HSE06-D3(BJ)": 1.16, "rev-vdW-DF2": 1.09, "RPBE": 1.14, "ωB97M-V on a cluster": 1.28}, {"member": "hydroxylated monoclinic HfO₂(-111), with 2.3 terminal OH and 2.3 bridging OH per nm²", "r²SCAN+rVV10": 1.58, "HSE06-D3(BJ)": 1.68, "rev-vdW-DF2": 1.51, "RPBE": 1.54}, {"member": "hydroxylated monoclinic HfO₂(001), with 7.6 bridging OH per nm²", "r²SCAN+rVV10": 1.15, "HSE06-D3(BJ)": 1.2, "rev-vdW-DF2": 1.1, "RPBE": 1.06}, {"member": "α-cristobalite SiO₂(101) with 4.9 single silanols per nm²", "r²SCAN+rVV10": 1.03, "CCSD(T) on a cluster": 1.21, "HSE06-D3(BJ)": 1.08, "rev-vdW-DF2": 1.03, "RPBE": 0.95, "ωB97M-V on a cluster": 1.21}, {"member": "β-Si₃N₄(0001) with 6.0 NH₂ and 6.0 NH per nm²", "r²SCAN+rVV10": 1.27, "HSE06-D3(BJ)": 1.35, "rev-vdW-DF2": 1.22, "RPBE": 1.23, "ωB97M-V on a cluster": 1.53}], "agreement": {"margin": 0.03, "all methods but CCSD(T) on a cluster and RPBE and ωB97M-V on a cluster": {"on_each_member's_sign": {"agree": 5, "disagree": 0}, "on_each_pair's_order": {"agree": 9, "disagree": 0, "too_close_to_tell": 1}}, "all methods": {"on_each_member's_sign": {"agree": 5, "disagree": 0}, "on_each_pair's_order": {"agree": 9, "disagree": 1}}, "HSE06-D3(BJ) against r²SCAN+rVV10": {"on_each_member's_sign": {"agree": 5, "disagree": 0}, "on_each_pair's_order": {"agree": 10, "disagree": 0}, "mean_difference": 0.07, "mean_absolute_difference_as_percent_of_the_mean_size": 5.7, "mean_absolute_difference_in_changes_between_members_as_percent_of_their_mean_size": 10.2}, "rev-vdW-DF2 against r²SCAN+rVV10": {"on_each_member's_sign": {"agree": 5, "disagree": 0}, "on_each_pair's_order": {"agree": 9, "disagree": 0, "too_close_to_tell": 1}, "mean_difference": -0.034, "mean_absolute_difference_as_percent_of_the_mean_size": 2.8, "mean_absolute_difference_in_changes_between_members_as_percent_of_their_mean_size": 14.8}, "RPBE against r²SCAN+rVV10": {"on_each_member's_sign": {"agree": 5, "disagree": 0}, "on_each_pair's_order": {"agree": 9, "disagree": 1}, "mean_difference": -0.04, "mean_absolute_difference_as_percent_of_the_mean_size": 4.9, "mean_absolute_difference_in_changes_between_members_as_percent_of_their_mean_size": 25.0}, "ωB97M-V on a cluster against r²SCAN+rVV10": {"on_each_member's_sign": {"agree": 3, "disagree": 0}, "on_each_pair's_order": {"agree": 3, "disagree": 0}, "mean_difference": 0.21, "mean_absolute_difference_as_percent_of_the_mean_size": 18.6, "mean_absolute_difference_in_changes_between_members_as_percent_of_their_mean_size": 33.3}, "CCSD(T) on a cluster against r²SCAN+rVV10": {"on_each_member's_sign": {"agree": 2, "disagree": 0}, "on_each_pair's_order": {"agree": 1, "disagree": 0}, "mean_difference": 0.195, "mean_absolute_difference_as_percent_of_the_mean_size": 18.4, "mean_absolute_difference_in_changes_between_members_as_percent_of_their_mean_size": 50.0}}}, {"quantity": "the largest rise on the whole way from the reactants to the products, any desorption included, in eV", "methods_and_checks": [{"for": ["Si(100)-(2×1), with one OH and one H on each dimer, and every OH on the same side of the row", "α-cristobalite SiO₂(101) with 4.9 single silanols per nm²", "β-Si₃N₄(0001) with 6.0 NH₂ and 6.0 NH per nm²"], "about": "Plane-wave PAW DFT on slabs in VASP 6.6.1, with no zero-point terms. A learned potential proposed the structures, r²SCAN+rVV10 converged them, and any other method is a single point on those. This sort of step missed our check against measurements. Against 4 measured apparent activation energies, of silanes with silica's OH and of water with Al–CH₃, with zero-point terms added, r²SCAN+rVV10 was off by 0.27 eV on average (31% of their mean size), and too low in 2. On the same structures the error was 0.26 eV (30%) in HSE06-D3(BJ), 0.28 eV (33%) in rev-vdW-DF2, 0.48 eV (56%) in RPBE. Of 5 differences over 0.3 eV between those cases, r²SCAN+rVV10 had the right sign in 3, and was off by 0.45 eV (55%) on average. One reference was measured in supercritical CO₂, and one is our slope through two measured rates. No barrier of a metal precursor, or on a nitride, was checked. As a rough test of energies, one molecule's ligand exchanges in r²SCAN+rVV10 released this share of a whole cycle's measured heat, which includes the film's condensation: 72% for Al₂O₃. These checks, and any counts of repeated searches, are from calculations in our DFT code, another code. On our DFT code's structures for 81 cases, VASP's barriers and energies differed from that code's by a mean 0.016 eV in r²SCAN+rVV10 (1.4% of their mean size), by 0.009 eV or less in HSE06-D3(BJ) and RPBE (under 1%), and by 0.031 eV in rev-vdW-DF2 (3%). In the 38 quickest of 64 cases that were repeated whole, r²SCAN+rVV10's values differed by a median 0.013 eV (1%). But three of those searches ended with another path or site, and had values up to fourfold, or 1.5 eV, apart. RPBE has no dispersion term, so can put a state that dispersion binds, as it does a large adsorbed molecule, far too high. The methods' agreement is therefore also counted without it. A value “on a cluster” is a hybrid's on the slab, corrected to the named method on a cluster that is cut from it, and so isn't independent of that hybrid's."}, {"for": ["hydroxylated monoclinic HfO₂(-111), with 2.3 terminal OH and 2.3 bridging OH per nm²", "hydroxylated monoclinic HfO₂(001), with 7.6 bridging OH per nm²"], "about": "Plane-wave PAW DFT on slabs in VASP 6.6.1, with no zero-point terms. A learned potential proposed the structures, r²SCAN+rVV10 converged them, and any other method is a single point on those. This sort of step missed our check against measurements. Against 4 measured apparent activation energies, of silanes with silica's OH and of water with Al–CH₃, with zero-point terms added, r²SCAN+rVV10 was off by 0.27 eV on average (31% of their mean size), and too low in 2. On the same structures the error was 0.26 eV (30%) in HSE06-D3(BJ), 0.28 eV (33%) in rev-vdW-DF2, 0.48 eV (56%) in RPBE. Of 5 differences over 0.3 eV between those cases, r²SCAN+rVV10 had the right sign in 3, and was off by 0.45 eV (55%) on average. One reference was measured in supercritical CO₂, and one is our slope through two measured rates. No barrier of a metal precursor, or on a nitride, was checked. As a rough test of energies, one molecule's ligand exchanges in r²SCAN+rVV10 released this share of a whole cycle's measured heat, which includes the film's condensation: 72% for Al₂O₃. These checks, and any counts of repeated searches, are from calculations in our DFT code, another code. On our DFT code's structures for 81 cases, VASP's barriers and energies differed from that code's by a mean 0.016 eV in r²SCAN+rVV10 (1.4% of their mean size), by 0.009 eV or less in HSE06-D3(BJ) and RPBE (under 1%), and by 0.031 eV in rev-vdW-DF2 (3%). In the 38 quickest of 64 cases that were repeated whole, r²SCAN+rVV10's values differed by a median 0.013 eV (1%). But three of those searches ended with another path or site, and had values up to fourfold, or 1.5 eV, apart. RPBE has no dispersion term, so can put a state that dispersion binds, as it does a large adsorbed molecule, far too high. The methods' agreement is therefore also counted without it."}], "members": [{"member": "Si(100)-(2×1), with one OH and one H on each dimer, and every OH on the same side of the row", "r²SCAN+rVV10": 1.09, "CCSD(T) on a cluster": 1.3, "HSE06-D3(BJ)": 1.16, "rev-vdW-DF2": 1.09, "RPBE": 1.14, "ωB97M-V on a cluster": 1.28}, {"member": "hydroxylated monoclinic HfO₂(-111), with 2.3 terminal OH and 2.3 bridging OH per nm²", "r²SCAN+rVV10": 1.58, "HSE06-D3(BJ)": 1.68, "rev-vdW-DF2": 1.51, "RPBE": 1.54}, {"member": "hydroxylated monoclinic HfO₂(001), with 7.6 bridging OH per nm²", "r²SCAN+rVV10": 1.15, "HSE06-D3(BJ)": 1.2, "rev-vdW-DF2": 1.1, "RPBE": 1.06}, {"member": "α-cristobalite SiO₂(101) with 4.9 single silanols per nm²", "r²SCAN+rVV10": 1.03, "CCSD(T) on a cluster": 1.21, "HSE06-D3(BJ)": 1.08, "rev-vdW-DF2": 1.03, "RPBE": 0.95, "ωB97M-V on a cluster": 1.21}, {"member": "β-Si₃N₄(0001) with 6.0 NH₂ and 6.0 NH per nm²", "r²SCAN+rVV10": 1.27, "HSE06-D3(BJ)": 1.35, "rev-vdW-DF2": 1.22, "RPBE": 1.23, "ωB97M-V on a cluster": 1.53}], "agreement": {"margin": 0.03, "all methods but CCSD(T) on a cluster and RPBE and ωB97M-V on a cluster": {"on_each_member's_sign": {"agree": 5, "disagree": 0}, "on_each_pair's_order": {"agree": 9, "disagree": 0, "too_close_to_tell": 1}}, "all methods": {"on_each_member's_sign": {"agree": 5, "disagree": 0}, "on_each_pair's_order": {"agree": 9, "disagree": 1}}, "HSE06-D3(BJ) against r²SCAN+rVV10": {"on_each_member's_sign": {"agree": 5, "disagree": 0}, "on_each_pair's_order": {"agree": 10, "disagree": 0}, "mean_difference": 0.07, "mean_absolute_difference_as_percent_of_the_mean_size": 5.7, "mean_absolute_difference_in_changes_between_members_as_percent_of_their_mean_size": 10.2}, "rev-vdW-DF2 against r²SCAN+rVV10": {"on_each_member's_sign": {"agree": 5, "disagree": 0}, "on_each_pair's_order": {"agree": 9, "disagree": 0, "too_close_to_tell": 1}, "mean_difference": -0.034, "mean_absolute_difference_as_percent_of_the_mean_size": 2.8, "mean_absolute_difference_in_changes_between_members_as_percent_of_their_mean_size": 14.8}, "RPBE against r²SCAN+rVV10": {"on_each_member's_sign": {"agree": 5, "disagree": 0}, "on_each_pair's_order": {"agree": 9, "disagree": 1}, "mean_difference": -0.04, "mean_absolute_difference_as_percent_of_the_mean_size": 4.9, "mean_absolute_difference_in_changes_between_members_as_percent_of_their_mean_size": 25.0}, "ωB97M-V on a cluster against r²SCAN+rVV10": {"on_each_member's_sign": {"agree": 3, "disagree": 0}, "on_each_pair's_order": {"agree": 3, "disagree": 0}, "mean_difference": 0.21, "mean_absolute_difference_as_percent_of_the_mean_size": 18.6, "mean_absolute_difference_in_changes_between_members_as_percent_of_their_mean_size": 33.3}, "CCSD(T) on a cluster against r²SCAN+rVV10": {"on_each_member's_sign": {"agree": 2, "disagree": 0}, "on_each_pair's_order": {"agree": 1, "disagree": 0}, "mean_difference": 0.195, "mean_absolute_difference_as_percent_of_the_mean_size": 18.4, "mean_absolute_difference_in_changes_between_members_as_percent_of_their_mean_size": 50.0}}}, {"quantity": "the reaction energy, in eV", "methods_and_checks": [{"for": ["Si(100)-(2×1), with one OH and one H on each dimer, and every OH on the same side of the row", "α-cristobalite SiO₂(101) with 4.9 single silanols per nm²", "β-Si₃N₄(0001) with 6.0 NH₂ and 6.0 NH per nm²"], "about": "Plane-wave PAW DFT on slabs in VASP 6.6.1, with no zero-point terms. A learned potential proposed the structures, r²SCAN+rVV10 converged them, and any other method is a single point on those. This sort of step missed our check against measurements. Against 4 measured apparent activation energies, of silanes with silica's OH and of water with Al–CH₃, with zero-point terms added, r²SCAN+rVV10 was off by 0.27 eV on average (31% of their mean size), and too low in 2. On the same structures the error was 0.26 eV (30%) in HSE06-D3(BJ), 0.28 eV (33%) in rev-vdW-DF2, 0.48 eV (56%) in RPBE. Of 5 differences over 0.3 eV between those cases, r²SCAN+rVV10 had the right sign in 3, and was off by 0.45 eV (55%) on average. One reference was measured in supercritical CO₂, and one is our slope through two measured rates. No barrier of a metal precursor, or on a nitride, was checked. As a rough test of energies, one molecule's ligand exchanges in r²SCAN+rVV10 released this share of a whole cycle's measured heat, which includes the film's condensation: 72% for Al₂O₃. These checks, and any counts of repeated searches, are from calculations in our DFT code, another code. On our DFT code's structures for 81 cases, VASP's barriers and energies differed from that code's by a mean 0.016 eV in r²SCAN+rVV10 (1.4% of their mean size), by 0.009 eV or less in HSE06-D3(BJ) and RPBE (under 1%), and by 0.031 eV in rev-vdW-DF2 (3%). In the 38 quickest of 64 cases that were repeated whole, r²SCAN+rVV10's values differed by a median 0.013 eV (1%). But three of those searches ended with another path or site, and had values up to fourfold, or 1.5 eV, apart. RPBE has no dispersion term, so can put a state that dispersion binds, as it does a large adsorbed molecule, far too high. The methods' agreement is therefore also counted without it. A value “on a cluster” is a hybrid's on the slab, corrected to the named method on a cluster that is cut from it, and so isn't independent of that hybrid's."}, {"for": ["hydroxylated monoclinic HfO₂(-111), with 2.3 terminal OH and 2.3 bridging OH per nm²", "hydroxylated monoclinic HfO₂(001), with 7.6 bridging OH per nm²"], "about": "Plane-wave PAW DFT on slabs in VASP 6.6.1, with no zero-point terms. A learned potential proposed the structures, r²SCAN+rVV10 converged them, and any other method is a single point on those. This sort of step missed our check against measurements. Against 4 measured apparent activation energies, of silanes with silica's OH and of water with Al–CH₃, with zero-point terms added, r²SCAN+rVV10 was off by 0.27 eV on average (31% of their mean size), and too low in 2. On the same structures the error was 0.26 eV (30%) in HSE06-D3(BJ), 0.28 eV (33%) in rev-vdW-DF2, 0.48 eV (56%) in RPBE. Of 5 differences over 0.3 eV between those cases, r²SCAN+rVV10 had the right sign in 3, and was off by 0.45 eV (55%) on average. One reference was measured in supercritical CO₂, and one is our slope through two measured rates. No barrier of a metal precursor, or on a nitride, was checked. As a rough test of energies, one molecule's ligand exchanges in r²SCAN+rVV10 released this share of a whole cycle's measured heat, which includes the film's condensation: 72% for Al₂O₃. These checks, and any counts of repeated searches, are from calculations in our DFT code, another code. On our DFT code's structures for 81 cases, VASP's barriers and energies differed from that code's by a mean 0.016 eV in r²SCAN+rVV10 (1.4% of their mean size), by 0.009 eV or less in HSE06-D3(BJ) and RPBE (under 1%), and by 0.031 eV in rev-vdW-DF2 (3%). In the 38 quickest of 64 cases that were repeated whole, r²SCAN+rVV10's values differed by a median 0.013 eV (1%). But three of those searches ended with another path or site, and had values up to fourfold, or 1.5 eV, apart. RPBE has no dispersion term, so can put a state that dispersion binds, as it does a large adsorbed molecule, far too high. The methods' agreement is therefore also counted without it."}], "members": [{"member": "Si(100)-(2×1), with one OH and one H on each dimer, and every OH on the same side of the row", "r²SCAN+rVV10": 0.02, "CCSD(T) on a cluster": 0.04, "HSE06-D3(BJ)": 0.08, "rev-vdW-DF2": -0.01, "RPBE": -0.3, "ωB97M-V on a cluster": 0.08}, {"member": "hydroxylated monoclinic HfO₂(-111), with 2.3 terminal OH and 2.3 bridging OH per nm²", "r²SCAN+rVV10": 0.59, "HSE06-D3(BJ)": 0.69, "rev-vdW-DF2": 0.49, "RPBE": 0.09}, {"member": "hydroxylated monoclinic HfO₂(001), with 7.6 bridging OH per nm²", "r²SCAN+rVV10": -0.01, "HSE06-D3(BJ)": 0.01, "rev-vdW-DF2": -0.13, "RPBE": -0.68}, {"member": "α-cristobalite SiO₂(101) with 4.9 single silanols per nm²", "r²SCAN+rVV10": -0.3, "HSE06-D3(BJ)": -0.23, "rev-vdW-DF2": -0.26, "RPBE": -0.59}, {"member": "β-Si₃N₄(0001) with 6.0 NH₂ and 6.0 NH per nm²", "r²SCAN+rVV10": -0.2, "HSE06-D3(BJ)": -0.19, "rev-vdW-DF2": -0.3, "RPBE": -0.93, "ωB97M-V on a cluster": -0.17}], "agreement": {"margin": 0.03, "all methods but CCSD(T) on a cluster and RPBE and ωB97M-V on a cluster": {"on_each_member's_sign": {"agree": 3, "disagree": 0, "too_close_to_tell": 2}, "on_each_pair's_order": {"agree": 8, "disagree": 1, "too_close_to_tell": 1}}, "all methods": {"on_each_member's_sign": {"agree": 3, "disagree": 1, "too_close_to_tell": 1}, "on_each_pair's_order": {"agree": 7, "disagree": 2, "too_close_to_tell": 1}}, "HSE06-D3(BJ) against r²SCAN+rVV10": {"on_each_member's_sign": {"agree": 3, "disagree": 0, "too_close_to_tell": 2}, "on_each_pair's_order": {"agree": 9, "disagree": 0, "too_close_to_tell": 1}, "mean_difference": 0.052, "mean_absolute_difference_as_percent_of_the_mean_size": 23.2, "mean_absolute_difference_in_changes_between_members_as_percent_of_their_mean_size": 11.5}, "rev-vdW-DF2 against r²SCAN+rVV10": {"on_each_member's_sign": {"agree": 3, "disagree": 0, "too_close_to_tell": 2}, "on_each_pair's_order": {"agree": 8, "disagree": 1, "too_close_to_tell": 1}, "mean_difference": -0.062, "mean_absolute_difference_as_percent_of_the_mean_size": 34.8, "mean_absolute_difference_in_changes_between_members_as_percent_of_their_mean_size": 19.5}, "RPBE against r²SCAN+rVV10": {"on_each_member's_sign": {"agree": 3, "disagree": 0, "too_close_to_tell": 2}, "on_each_pair's_order": {"agree": 7, "disagree": 2, "too_close_to_tell": 1}, "mean_difference": -0.502, "mean_absolute_difference_as_percent_of_the_mean_size": 224.1, "mean_absolute_difference_in_changes_between_members_as_percent_of_their_mean_size": 61.5}, "ωB97M-V on a cluster against r²SCAN+rVV10": {"on_each_member's_sign": {"agree": 1, "disagree": 0, "too_close_to_tell": 1}, "on_each_pair's_order": {"agree": 1, "disagree": 0}, "mean_difference": 0.045, "mean_absolute_difference_as_percent_of_the_mean_size": 40.9, "mean_absolute_difference_in_changes_between_members_as_percent_of_their_mean_size": 13.6}}}]}